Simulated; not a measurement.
{"formula": "CaPt2GeSi", "space_group": "P4/nmm", "property": "optical response and colour of a metal", "method": {"name": "r²SCAN", "program": "dft", "known_error": "In our tests on 21 metals, its reflectance near 633 nm missed the measured one by 4 percentage points in the median, but by 19 to 28 in copper, TiN and AuAl₂, and in an earlier test by 38 in VN."}, "notes": ["The spectrum is that of independent particles, without local fields or spin–orbit coupling. The free electrons' damping isn't calculated, but taken as 0.1 eV. The transitions between bands are smeared by 0.1 eV, and their lifetimes, which would smooth peaks and dips, are left out.", "A reflectance is a flat surface's at normal incidence, and the colour is that of its mirror reflection in daylight. They and ε are means over polarisations. The film is free-standing and has that mean ε, and the sunlight is AM1.5G. The sphere is far smaller than the wavelength, and a value for a range is a mean over photon energy.", "The lowest plasmon is taken as the first energy at which ε₁ rises through zero with an ε₂ under 2, or under 5 if that zero is sharp. The strongest peak of energy loss can lie far higher. Over 8 eV ε₁ often grazes zero, so the plasmon can be many eV wide, and another zero could have counted. Its energy hasn't been tested against measurement."], "caution": "The crystal's structure or ground state is in some doubt; see the notes after the results.", "structure": {"origin_choice": 2, "cell": {"a": 4.209, "c": 10.193}, "sites": [["Ca", "2c", 0.25, 0.25, 0.2565], ["Pt", "2a", 0.75, 0.25, 0], ["Pt", "2c", 0.25, 0.25, 0.6188], ["Ge", "2c", 0.25, 0.25, 0.8631], ["Si", "2b", 0.75, 0.25, 0.5]], "relaxed_in": "r²SCAN", "starting_structure": "a calculated one from the Open Quantum Materials Database"}, "values": {"unscreened_plasma_energy_of_free_electrons_eV": 4.83, "least_unscreened_plasma_energy_over_polarisations_eV": 2.27, "polarisation_of_plasmon_and_onset": "across c", "lowest_plasmon_eV": 16.42, "interband_onset_eV": null, "reflectance_percent": {"450 nm": 46, "550 nm": 60, "633 nm": 60, "650 nm": 62}, "permittivity_at_633_nm": {"ε1": -7.8, "ε2": 12}, "interband_ε2": {"0.5 eV": 58, "0.75 eV": 54, "1 eV": 36, "1.25 eV": 30, "1.5 eV": 22, "2 eV": 12, "3 eV": 7.0, "5 eV": 6.7}, "plasmonic_quality_−ε1/ε2_at_633_nm": 0.65, "colour_CIELAB": {"L*": 80, "a*": -2, "b*": 12, "C*": 12}, "sunlight_absorbed_by_an_opaque_piece_percent": 36, "daylight_through_a_10_nm_film_percent": 38, "width_of_hyperbolic_range_eV": 0.0, "absorption_of_a_small_sphere_in_water_um2_per_um3": {"400 to 700 nm": 28, "700 to 1350 nm": 5.0}, "mean_interband_ε2_from_800_to_2500_nm": 40}, "ground_state": {"method": "r²SCAN", "program": "dft", "energy_above_hull_meV_per_atom": 11, "magnetic_order": "none"}, "notes_on_the_results": {"notes": ["The free electrons' plasma energy is 4.83 eV (5.7 across c and 2.3 along c). The plasmon is given for light polarised across c, where the crystal conducts best. That polarisation's ε₁ first rises through zero at 3.56 eV, but with an ε₂ of 6.9 that is too damped to count as a plasmon. The lowest zero that is sharp, or has little loss, is the plasmon at 16.42 eV.", "For light polarised across c, the ε₂ of the transitions between bands is already over 1 at 0.3 eV, the lowest energy that is looked at, so no onset is given. A clear window, in which it stays under 1 just above the plasmon, is looked for only where the plasmon lies under 5 eV.", "At 633 nm, by axis, ε is −4.5 + 10i across c and −14 + 15i along c. Depending on the polarisation, it reflects 54% across c and 72% along c, a contrast of 18 points.", "The absorption of a small sphere of it in water has no strong, clear peak between 0.5 and 5 eV. The sphere's plasmon needs ε₁ near −3.5 and a small ε₂.", "From 5.99 eV to 6.62 eV, ε₁ is negative for one polarisation and positive for another, and that is the widest of several such stretches. But to count as hyperbolic it has to be larger in size than ε₂ in both, and no such range is 0.05 eV wide. Within that stretch it comes nearest at 6.20 eV, where ε is 1.3 + 6.2i across c and −0.70 + 6.4i along c.", "The remaining notes are on the crystal's structure and ground state.", "Another structure of this formula, one from OQMD in space group P4/nmm too but with its atoms arranged differently, lies 11 meV per atom below the crystal."]}, "run_times": {"this_property": ["r²SCAN single point with independent-particle optics (10 atoms, 300 k-points, 75-point k-mesh for the optics, 152 bands, k·p interpolation between the k-points): 72 s on 4 vCPUs (Intel Xeon)."]}}